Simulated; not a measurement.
{"formula": "BaZnF4", "space_group": "Cmc2_1", "property": "the electronic and static permittivities, Born charges and optical vibrations at Γ", "method": {"name": "the dielectric response, starting from the crystal as relaxed in r²SCAN+rVV10", "program": "our DFT code", "run_in": "r²SCAN+rVV10", "as_run": ["Our DFT code calculated the response to a field by perturbation theory in r²SCAN, and the vibrations at Γ from displacements in r²SCAN+rVV10, for the relaxed crystal."], "by_quantity": ["birefringence: r²SCAN, of the electrons alone, at long wavelengths; in size", "electronic permittivity: r²SCAN", "refractive index: r²SCAN, of the electrons alone, at long wavelengths"], "in_general": "Perturbation theory gives the electronic permittivity and, except in most magnets, the Born charges. Where it can't take the ground state's functional, another stands in. Harmonic vibrations give the ions' part. Against measurements, r²SCAN's electronic permittivity was typically 5% off (HSE06's 2%), at worst 31% high or 66% low, and the top frequency 3%. Across 120 crystals, r²SCAN's static permittivity was typically 4% off below 20, and 21% above. Our DFT code gives the electrons' response and force constants. A repeat uses VASP. Our own scripts take slopes where runs give only forces or Berry phases, impose symmetry and sum rules, find the modes, and apply Gonze and Lee's formulas."}, "notes": ["Our DFT code calculated the response to a field by perturbation theory in r²SCAN, and the vibrations at Γ from displacements in r²SCAN+rVV10, for the relaxed crystal."], "values": {"electronic_permittivity": "2.43 (in r²SCAN)", "static_permittivity": 11.4, "refractive_index": "1.56 (in r²SCAN)", "birefringence": "0.03 (in r²SCAN)", "lowest_optical_vibration_at_Γ_in_cm⁻¹": 58, "highest_vibration_at_Γ_without_the_longitudinal_shift_in_cm⁻¹": 499, "highest_vibration_at_Γ_with_the_longitudinal_shift_in_cm⁻¹": 513}, "structure": {"cell": {"a": 4.214, "b": 14.315, "c": 5.762}, "sites": [["Ba", "4a", 0, 0.1443, 0], ["Zn", "4a", 0, 0.4101, 0.0334], ["F", "4a", 0, 0.0782, 0.5396], ["F", "4a", 0, 0.3003, 0.2419], ["F", "4a", 0, 0.3278, 0.7632], ["F", "4a", 0, 0.4732, 0.3539]], "relaxed_in": "r²SCAN+rVV10", "starting_structure": "a measured one from the Crystallography Open Database"}, "notes_on_the_results": {"notes": ["Electronic permittivity ε∞, with the ions held: 2.47 along a, 2.38 along b and 2.44 along c, with a mean of 2.43. Well below the gap and above the vibrations, the mean gives a refractive index of 1.560, and the birefringence is 0.030.", "Born charges in e, as means over directions: Ba +2.66 (principal values +2.36, +2.76 and +2.86), Zn +2.25, F1 −1.23 (principal values −1.67, −1.14 and −0.89), F2 −1.24, F3 −1.23 (principal values −1.38, −1.25 and −1.06), F4 −1.21 (principal values −1.57, −1.03 and −1.02). For a shift and a field along c they are +2.64, +2.31, −1.12, −1.20, −1.37 and −1.26.", "Static permittivity, with the ions free and the cell held: 10.4 along a, 14.1 along b and 9.61 along c, with a mean of 11.4. Of the 8.94 that the ions add to the mean, 2.41 comes from the vibration at 58 cm⁻¹ (kinetic energy 61% Ba, 28% F and 11% Zn), 1.69 from that at 168 cm⁻¹ (79% F and 18% Zn) and 0.82 from that at 202 cm⁻¹ (87% F and 13% Ba). The polar vibrations' mean frequency, weighted by what each adds and taken over inverse squares, is 91 cm⁻¹.", "Optical vibrations at Γ, without the longitudinal shift, run from 58 to 499 cm⁻¹, and number 33. The lowest one's kinetic energy is 61% Ba, 28% F and 11% Zn, and the highest one's 97% F. With the field that a long polar wave brings, the highest frequency in any direction is 513 cm⁻¹, and that vibration's kinetic energy is 89% F and 11% Zn."]}, "run_times": {"this_calculation": ["Our DFT code, r²SCAN+rVV10 finite-difference Γ-point phonons with their ground state (12 atoms, 48 k-points): 7.8 min on 16 vCPUs (AMD EPYC).", "Our DFT code, r²SCAN DFPT permittivity and Born charges with their ground state (12 atoms, 48 k-points): 53 s on 16 vCPUs (Intel Xeon).", "Together these used 2.3 vCPU-hours."]}}